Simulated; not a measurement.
{"formula": "GaNbO4", "space_group": "C2/m", "property": "Seebeck coefficient against doping and temperature", "of": {"carriers": "electrons"}, "method": {"name": "Boltzmann equation at a constant relaxation time, on r²SCAN's bands with spin–orbit coupling", "program": "The DFT code and BoltzTraP2 26.3.1", "known_error": "In our only tests with gaps over 1 eV in r²SCAN, on three oxides and TiCoSb, whose gaps reach 2.2 eV, it fell short of all 14 measured coefficients, typically by a third."}, "notes": ["BoltzTraP2 interpolated the bands from 444 k-points that symmetry leaves distinct, and misses further points near the edges by about 2 meV.", "Each mass is that of one parabolic band with as many electrons and the same conductivity or Seebeck coefficient.", "While one sign of carrier conducts, the coefficient depends on how the relaxation time changes with energy, and not on its length. The second set of values has scattering in proportion to the density of states, which in doped crystals missed measurements by more, nearly always falling short, and sometimes had the wrong sign.", "Doping only moves the Fermi level in the static crystal's bands, which is crude at 10²¹ per cm³. Phonon drag and polarons are left out, and whether the crystal can be so doped or so heated isn't calculated.", "The remaining notes are on the crystal's structure and ground state.", "In a wide-gap oxide of Ti, V, Nb, Ta, Mo or W, the gap in r²SCAN is typically 0 to 15% below the measured edge of absorption, by our tests."], "caution": "Some of these results are doubtful; see the notes after them.", "structure": {"cell": {"a": 12.491, "b": 3.795, "c": 6.622, "beta": 107.9}, "sites": [["Ga", "4i", 0.1976, 0, 0.316], ["Nb", "4i", 0.1035, 0, 0.7323], ["O", "4i", 0.0543, 0, 0.3649], ["O", "4i", 0.1379, 0, 0.0162], ["O", "4i", 0.259, 0, 0.6454], ["O", "4i", 0.3621, 0, 0.2979]], "relaxed_in": "r²SCAN", "starting_structure": "a measured one from the Crystallography Open Database"}, "values": {"net_doping_per_cm3": [1e+18, 1e+19, 1e+20, 1e+21], "seebeck_coefficient_microvolt_per_K": {"300 K": [-666, -468, -270, -89], "600 K": [-742, -543, -346, -160], "900 K": [-786, -588, -390, -197]}, "seebeck_coefficient_with_scattering_by_density_of_states_microvolt_per_K": {"300 K": [-649, -450, -253, -67], "600 K": [-707, -509, -310, -116], "900 K": [-744, -546, -348, -152]}, "seebeck_coefficient_by_axis_microvolt_per_K": {"best conducting": {"300 K": [-670, -472, -274, -95], "600 K": [-749, -551, -354, -167], "900 K": [-792, -594, -396, -202]}, "second": {"300 K": [-648, -449, -250, -46], "600 K": [-693, -494, -295, -95], "900 K": [-730, -531, -333, -137]}, "third": {"300 K": [-699, -502, -311, -175], "600 K": [-844, -646, -448, -250], "900 K": [-872, -674, -475, -271]}}, "conductivity_over_relaxation_time_1e18_per_ohm_m_s": {"300 K": [0.015, 0.15, 1.5, 14], "600 K": [0.014, 0.14, 1.4, 13], "900 K": [0.012, 0.12, 1.2, 11]}, "conductivity_over_relaxation_time_by_axis_1e18_per_ohm_m_s": {"best conducting": {"300 K": [0.037, 0.37, 3.7, 36], "600 K": [0.036, 0.36, 3.5, 34], "900 K": [0.032, 0.32, 3.2, 31]}, "second": {"300 K": [0.0084, 0.083, 0.82, 5.9], "600 K": [0.0058, 0.058, 0.57, 4.2], "900 K": [0.004, 0.04, 0.39, 3.1]}, "third": {"300 K": [0.00012, 0.0012, 0.012, 0.16], "600 K": [0.0002, 0.0021, 0.021, 0.27], "900 K": [0.00028, 0.0028, 0.029, 0.32]}}, "fermi_level_above_the_conduction_band_bottom_eV": {"300 K": [-0.15, -0.09, -0.02, 0.08], "600 K": [-0.34, -0.22, -0.1, 0.05], "900 K": [-0.55, -0.37, -0.19, 0.01]}, "conductivity_mass_in_electron_masses": {"300 K": [1.9, 1.9, 1.9, 2.0], "600 K": [2.0, 2.0, 2.0, 2.2], "900 K": [2.3, 2.3, 2.3, 2.5]}, "seebeck_mass_in_electron_masses": {"300 K": [3.8, 3.8, 3.7, 3.1], "600 K": [3.4, 3.4, 3.4, 3.3], "900 K": [3.2, 3.2, 3.2, 3.1]}, "highest_power_factor_over_relaxation_time_1e10_W_per_m_K2_s": {"300 K": 14, "600 K": 33, "900 K": 45}, "doping_at_that_power_factor_per_cm3": {"300 K": 3e+20, "600 K": 1e+21, "900 K": 1e+21}, "seebeck_coefficient_at_that_power_factor_microvolt_per_K": {"300 K": -167, "600 K": -160, "900 K": -197}, "gap_of_these_bands_eV": 4.04}, "ground_state": {"method": "r²SCAN", "program": "dft", "energy_above_hull_meV_per_atom": 0, "magnetic_order": "none"}, "notes_on_the_results": {"notes": ["The bands have a gap of 4.05 eV, against a gap of 4.05 eV without spin–orbit coupling.", "Within 0.3 eV of their bottom, the conduction bands have minima at the zone-boundary point k = (1, 0, 0) (one valley) and at a point near k = (0.99, 0.34, −0.5) (2 valleys, 0.16 eV higher). Here k is in the reciprocal axes of the conventional cell. Valleys with a barrier of under 15 meV between them count as one.", "The values without an axis are for grains of all orientations side by side. In so low a symmetry the axes are the conductivity's principal ones, which are found anew at each doping and temperature. It can conduct under 5% as well along the third as it does at best, so the coefficient there is of little use.", "The highest power factor is sought among the dopings of 10¹⁷ to 10²¹ per cm³ that give the coefficient the carriers' own sign, and leave the Fermi level within 0.5 eV of the gap. At 600 and 900 K it is still rising at one of those limits.", "The remaining notes are on the crystal's structure and ground state.", "The crystal's relaxation began in space group C2 with 12 atoms in the primitive cell, and ended within 0.03 Å of the higher symmetry of space group C2/m."]}, "run_times": {"this_property": ["r²SCAN+SOC single point with band energies, 3 runs (12 atoms, 72 k-points): from 31 s (bands at 80 k-points) to 3.0 min (bands at 300 k-points) on 16 vCPUs, summing to 4.3 min.", "BoltzTraP2, band interpolation and Boltzmann transport (12 atoms, 14 bands, 444 irreducible k-points): 9 s on 4 vCPUs (AMD EPYC).", "BoltzTraP2, band interpolation and search for valleys (12 atoms, 14 bands, 444 irreducible k-points): 5 s on 4 vCPUs (AMD EPYC).", "Together these used 70 vCPU-minutes."]}}